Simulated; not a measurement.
{"formula": "SrGa2As2O7", "space_group": "R32", "property": "point defect", "of": {"defect": "Ge on As's site"}, "method": {"name": "r²SCAN supercell at one k-point, searched from several starting structures in PBEsol, corrected for its size, and set against HSE06's band edges", "program": "VASP 6.6.1, with our DFT code for the band edges and the permittivity, and pydefect 0.10.1 for the correction"}, "notes": ["Charges from +3 to −1 were calculated, in a supercell of 48 atoms whose images lie 10.1 Å apart. There, at one mean-value k-point, away from Γ, VASP relaxed 13 defect structures with PBEsol, and then, with r²SCAN, the best at each charge that the defect held. A relaxation stops, often at its first step in the second functional, once it is predicted to gain under 4 meV more in the first or 8 meV in the second, and that gain is counted. One that runs out of steps may have up to 50 meV left. The size correction (after Kumagai and Oba) uses a static permittivity of 5.5 to 11.3 by axis.", "Only the nearest neighbours are listed, so longer bonds may be left out.", "The remaining notes are on the crystal's structure and ground state.", "The gap in r²SCAN is typically 20 to 30% too narrow, by our tests."], "caution": "Some of these results are doubtful; see the notes after them.", "structure": {"cell": {"a": 5.26, "c": 24.33}, "sites": [["Sr", "3a", 0, 0, 0], ["Ga", "6c", 0, 0, 0.4275], ["As", "6c", 0, 0, 0.231], ["O", "3b", 0, 0, 0.5], ["O", "18f", 0.0209, 0.4006, 0.9353]], "relaxed_in": "r²SCAN", "starting_structure": "a calculated one from the Open Quantum Materials Database"}, "values": {"stable_charges": null, "transition_levels": null, "formation_energy_with_fermi_level_at_valence_band_top_eV": null, "formation_energy_with_fermi_level_in_mid_gap_eV": null}, "ground_state": {"method": "r²SCAN", "program": "our DFT code", "energy_above_hull_meV_per_atom": 10, "magnetic_order": "none"}, "notes_on_the_results": {"notes": ["The band edges are HSE06's, by our DFT code, 5.4 eV apart. Aligned by the mean electrostatic potential, HSE06's valence-band top lies 0.53 eV below r²SCAN's, and its conduction-band bottom 0.37 eV above r²SCAN's, whose gap is 4.48 eV with the supercell's settings. Unless it is said below, a deep level stays put while those edges move, so its depth changes by that edge's shift.", "The defect's levels aren't settled, since at a charge of +3 the whole cell rearranged. Started from the same rearrangement, the perfect supercell falls by 0.12 eV in PBEsol, so at the search's rough settings the crystal itself isn't stable.", "The study goes on without counting those runs of the defect, so none of the numbers below is settled. That leaves no calculated state at a charge of +3, though one there may be stable. It may lie far lower, so any formation energy below may be far too high, and any charge beyond those that were calculated is a guess. As the Fermi level rises through the gap, the defect's charge goes from +2 to +1, then 0, then −1. (+2/+1) lies 0.39 eV above the valence-band top and 4.99 eV below the conduction-band bottom. (+1/0) lies 1.63 eV above the valence-band top and 3.75 eV below the conduction-band bottom. (0/−1) lies 2.15 eV above the valence-band top and 3.23 eV below the conduction-band bottom.", "At a charge of −1, it has 3 O at 1.89 Å, where As had 3 O at 1.79 Å. At a charge of 0, with one unpaired electron and 46% of the atoms' spin on one Ge, it has 3 O at 1.81 Å, where As had 3 O at 1.79 Å. At a charge of +1, it has 3 O at 1.72 Å, where As had 3 O at 1.79 Å, and lies 0.7 Å off the site. At a charge of +2, with one unpaired electron and 77% of the atoms' spin on one As and three O, it has 3 O at 1.72 Å, where As had 3 O at 1.79 Å, and lies 0.8 Å off the site.", "Formation energy, not settled: 1.28 eV with the Fermi level in mid-gap (−0.20 eV at the valence-band top and −1.41 eV at the conduction-band bottom), under the conditions of growth that favour the defect most, with chemical potentials, counted from the elements at 0 K, of −1.18 eV for Ge and 0.00 eV for As, in equilibrium with elemental As, solid SrAs₂O₄ (structure by analogy), solid GeO₂ from the Materials Project and solid Sr₃(AsO₄)₂ from the Materials Project. Where the energy is below zero, the defect would form until it had moved the Fermi level. These energies put the crystal 10 meV per atom above its competing phases of other formulas, which is within the functional's error, so it is taken as level with them, which narrows the chemical potentials' range or fixes them.", "At a charge of 0 the defect can capture an electron from the conduction-band bottom, which frees 3.23 eV. Its luminescence isn't settled, since its levels aren't, so these numbers are only for information. The atoms then move, by 7.4 amu^½ Å in mass-weighted distance, and give 1.76 eV to phonons, so the emission peaks at 1.47 eV. Of that relaxation, 0.55 eV is the correction for the cell's size, mostly for the ions' polarisation beyond it. The motion and its forces are only those within the cell. By the forces that set off that motion, the phonons' mean energy is 52 meV, and so the Huang–Rhys factor is 34. That makes the band 0.71 eV wide at half its height in the cold, and 0.81 eV at 300 K. The two states' parabolas cross 0.31 eV up, which is the classical barrier to capture without light. Any error in HSE06's gap passes into these energies.", "At a charge of +3 and +1 at least one starting structure didn't settle, or rearranged the whole cell, and is left out.", "These further numbers aren't settled. A state at a charge of +3 isn't counted, since the whole cell rearranged. If it is counted, then by r²SCAN's own states, at +3, +2, +1, 0 and −1, (+3/+1) lies 1.20 eV above the valence-band top. A rearranged cell's energy may include the 0.12 eV that the perfect supercell gains too."], "on_the_method": {"known_error": "Twenty donors' levels were 0.15 eV from measured ones on average, but the seven deeper than 0.1 eV were 0.4 off and the worst 1.4; formation energies were 0.5 eV off for Schottky and Frenkel pairs, nearly all in halides, and a like calculation of neutral oxygen vacancies was 0.8 eV off."}}, "run_times": {"this_property": ["Our DFT code, r²SCAN single point (12 atoms, 49 k-points): 8 s on 4 vCPUs (AMD EPYC).", "Our DFT code, HSE06 single point with band energies (12 atoms, 36 k-points, bands at 2 k-points): 37 s on 16 vCPUs (AMD EPYC).", "Our DFT code, r²SCAN single point with band energies (12 atoms, 108 k-points, bands at 4 k-points): 11 s on 4 vCPUs (AMD EPYC).", "Our DFT code, r²SCAN DFPT Γ-point phonons, permittivity and Born charges with their ground state (12 atoms, 49 k-points, further k-points of its own for the field's response): 16 s on 16 vCPUs (AMD EPYC).", "pydefect, finite-size charge corrections, 17 runs: 2 to 3 s each on 4 vCPUs, summing to 44 s.", "Its runs, timed or not, include those on the perfect crystal, and any on an element, but not those behind its hull of competing phases."]}}